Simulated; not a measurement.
{"formula": "Tl2SeBr2Cl4", "space_group": "I4/mmm", "property": "relaxed structure and formation energy", "method": {"name": "r²SCAN+rVV10", "program": "our DFT code"}, "notes": ["A learned potential took the relaxation's first steps, and DFT finished it. No distortion of lower symmetry was looked for, except any that an order of spins or orbitals brings, so the crystal may be unstable against one.", "The values with spin–orbit coupling rest on a further run, with no atom moved. All the others leave it out. In our tests on six compounds, our DFT code and VASP differed by 0.01 eV per atom on average in the coupling's effect on the formation energy.", "The hull is built from a list of measured and predicted phases of these elements, in the same method. Most of those were relaxed by a learned potential and then loosely by DFT, which in a few left the potential's cell as it was.", "Without spin–orbit coupling, which lowers free atoms of Tl, Pb, Bi and Po, the cohesive energy is too high.", "Our list of phases has no other structure of this formula, so none was compared.", "Without spin–orbit coupling, the gap in r²SCAN+rVV10 of a halide of Tl or Pb is typically about 10% too narrow."], "structure": {"cell": {"a": 6.994, "c": 10.09}, "sites": [["Tl", "4d", 0, 0.5, 0.25], ["Se", "2a", 0, 0, 0], ["Br", "4e", 0, 0, 0.2547], ["Cl", "8h", 0.2435, 0.2435, 0]], "relaxed_in": "r²SCAN+rVV10", "before_relaxation": {"source": "a calculated one from the Alexandria database", "space_group": "I4/mmm", "cell": {"a": 7.236, "c": 10.385}, "sites": [["Tl", "4d", 0, 0.5, 0.25], ["Se", "2a", 0, 0, 0], ["Br", "4e", 0, 0, 0.2503], ["Cl", "8h", 0.2371, 0.2371, 0]]}}, "values": {"formation_energy_eV_per_atom": -0.773, "energy_above_hull_meV_per_atom": 3, "cohesive_energy_eV_per_atom": 2.51, "band_gap_eV": 2.09, "gap_is_direct": false, "least_direct_gap_eV": 2.4, "density_g_per_cm3": 5.31, "volume_Å3_per_atom": 27.42, "magnetic_order": "none", "formation_energy_with_spin_orbit_eV_per_atom": -0.729, "band_gap_with_spin_orbit_eV": 2.07, "least_direct_gap_with_spin_orbit_eV": 2.35, "dimensions_of_bonding": 3, "is_polar": false, "nearest_neighbours_Å": {"Se–Cl": 2.41, "Se–Br": 2.57, "Tl–Br": 3.5}, "neighbours": {"Tl": "4 Br at 3.50 Å [TlBr₄ square]", "Se": "4 Cl at 2.41 Å and 2 Br at 2.57 Å [SeCl₄Br₂ octahedron]", "Br": "1 Se at 2.57 Å and 4 Tl at 3.50 Å", "Cl": "1 Se at 2.41 Å"}, "shortest_distances_of_other_pairs_Å": {"Tl–Cl": 3.53}, "lowest_mixture_of_other_formulas": [{"formula": "Tl2SeCl6", "space_group": "Fm-3m", "share_of_atoms": 0.667, "formation_energy_eV_per_atom": -0.886, "structure_is_by_analogy": true}, {"formula": "Tl2SeBr6", "space_group": "P4/mnc", "share_of_atoms": 0.333, "formation_energy_eV_per_atom": -0.554, "structure_is_by_analogy": true}], "energy_above_that_mixture_meV_per_atom": 3}, "notes_on_the_results": {"notes": ["Through its 4 Br, Tl shares edges with 4 Tl, and corners with 4 Tl (Tl–Br–Tl 178°) and 4 Se. Through its 2 Br and 4 Cl, Se shares corners with 8 Tl.", "The formation energy is relative to hcp Tl, trigonal Se, solid Br₂ and Cl₂ molecules.", "No moments survive from a start with parallel spins.", "The band gap is indirect, from a point near k = (0, 0, 0.86) to the zone-boundary point k = (0.5, 0, 0.5). The least direct gap lies at the zone-boundary point k = (0.5, 0, 0.5). Here k is in the reciprocal axes of the conventional cell."], "on_the_method": {"known_error": "On compounds with a large volume per atom in our tests, it missed measured formation enthalpies by 0.06 eV per atom and volumes by 1.7% on average. Its competing phases and elements may have used any of our builds. Put on one zero, their energies agreed within 0.13 meV per atom in nine of ten, but about one magnetic run in fifty ended in another state."}}, "run_times": {"relaxation_and_ground_state": ["The learned potential PET-MAD, first guess at the structure, which DFT may not use (9 atoms): 8 s on 4 vCPUs (AMD EPYC).", "Our DFT code, r²SCAN+rVV10 single point, 2 runs (9 atoms): 9 s (3×3×3 k-mesh) and 13 s (75 k-points, spin-polarised) on 4 vCPUs (Intel Xeon).", "Our DFT code, r²SCAN+rVV10 relaxation (9 atoms, 75 k-points, 6 steps): 30 s on 4 vCPUs (Intel Xeon).", "Our DFT code, r²SCAN+rVV10 relaxation (9 atoms, 200 k-points, 2 steps): 8 s on 16 vCPUs (Intel Xeon).", "Our DFT code, r²SCAN+rVV10 single point with band energies, 3 runs (9 atoms, 75 k-points): from 8 s (bands at 5 k-points) to 15 s (bands at 28 k-points) on 4 vCPUs (Intel Xeon), summing to 36 s.", "Our DFT code, r²SCAN+rVV10+SOC single point with band energies (9 atoms, 3×3×3 k-mesh, bands at 11 k-points): 10 s on 16 vCPUs (Intel Xeon).", "Together these used 11 vCPU-minutes."]}}